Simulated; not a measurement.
{"formula": "Sc3MgAu2", "space_group": "Pmc2_1", "property": "electric field gradients and quadrupole couplings", "method": {"name": "r²SCAN", "program": "dft", "known_error": "These runs use's own PAW data, which differ from the ground state's."}, "notes": ["The gradients are for atoms at rest. Vzz is the tensor's principal value of largest size. A coupling is the size of eQVzz/h, for the isotope's tabulated quadrupole moment Q (Stone, IAEA, INDC(NDS)-0833, 2021). A site's number counts its element's sites in the structure's order.", "Spin–orbit coupling is left out, which can move the gradients at and beside Au. In our tests it moved some heavy elements' by next to nothing, and Bi's in Bi₂Se₃ by over half."], "caution": "Some of these results are doubtful; see the notes after them.", "structure": {"cell": {"a": 4.634, "b": 8.4, "c": 6.41}, "sites": [["Sc", "2a", 0, 0.0579, 0], ["Sc", "2a", 0, 0.3276, 0.3519], ["Sc", "2b", 0.5, 0.1812, 0.68], ["Mg", "2b", 0.5, 0.4413, 0.0447], ["Au", "2a", 0, 0.3483, 0.7744], ["Au", "2b", 0.5, 0.1414, 0.2601]], "relaxed_in": "r²SCAN", "starting_structure": "a calculated one from the Alexandria database"}, "values": {"sites": {"Sc1": {"Vzz_1e21_V_per_m2": -2.13, "asymmetry": 0.19, "isotope": "45Sc", "quadrupole_coupling_size_MHz": 11.4, "highest_NQR_line_MHz": 2.42}, "Sc2": {"Vzz_1e21_V_per_m2": -2.31, "asymmetry": 0.63, "isotope": "45Sc", "quadrupole_coupling_size_MHz": 12.3, "highest_NQR_line_MHz": 2.52}, "Sc3": {"Vzz_1e21_V_per_m2": 1.97, "asymmetry": 0.07, "isotope": "45Sc", "quadrupole_coupling_size_MHz": 10.5, "highest_NQR_line_MHz": 2.24}, "Mg": {"Vzz_1e21_V_per_m2": 0.29, "asymmetry": 0.77, "isotope": "25Mg", "quadrupole_coupling_size_MHz": 1.41, "highest_NQR_line_MHz": 0.388}, "Au1": {"Vzz_1e21_V_per_m2": 13.3, "asymmetry": 0.96, "Vzz_axis": "at 14° to its shortest bond (to Sc)", "isotope": "197Au", "quadrupole_coupling_size_MHz": 176, "highest_NQR_line_MHz": 101}, "Au2": {"Vzz_1e21_V_per_m2": -25.9, "asymmetry": 0.81, "Vzz_axis": "along a", "isotope": "197Au", "quadrupole_coupling_size_MHz": 343, "highest_NQR_line_MHz": 189}}}, "ground_state": {"method": "r²SCAN", "program": "dft", "energy_above_hull_meV_per_atom": 18, "magnetic_order": "none"}, "notes_on_the_results": {"notes": ["By Löwdin's projections in the DFT code, Au1's d orbitals hold 9.59 electrons, and dxy + dx²−y² − (dxz + dyz)/2 − dz² is −0.01, with z along the axis of Vzz; Au2's d orbitals hold 9.55 electrons, and dxy + dx²−y² − (dxz + dyz)/2 − dz² is +0.03, with z along the axis of Vzz. These counts move charge from anions to cations, so they compare only between sites with like neighbours, and to about 0.03 electron. A positive imbalance makes Vzz more positive, but uneven p orbitals, which aren't counted, often outweigh it.", "The gradient at Au1 and Au2 is less sure than the known error says. Those of linear gold(I) were 11 to 38% too small, and those of square-planar gold(III) up to 1.9 mm/s off, most of all where the measured one is near zero.", "At Sc1, Sc2, Sc3 and Mg, a coarser mesh of k-points may change the gradient by up to a quarter, or by 0.04 × 10²¹ V/m² where it is small.", "Where the asymmetry is near 1, Vzz's sign and axis say little."]}, "run_times": {"this_property": ["r²SCAN single point with electric field gradients (12 atoms, 768 k-points): 4.0 min on 4 vCPUs (Intel Xeon).", "r²SCAN single point with electric field gradients on a coarser k-mesh as a check (12 atoms, 360 k-points): 73 s on 4 vCPUs (Intel Xeon).", "r²SCAN single point (12 atoms, 360 k-points): 23 s on 16 vCPUs (AMD EPYC).", "Together these used 27 vCPU-minutes."]}}